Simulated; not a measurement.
{"series": "Sc(Me-amd)Cp2* → Sc(cyclo[CCHCHCHCH])(Me-amd)(Cp)* + H* (Me-amd is N,N'-dimethylacetamidinate, C4H9N2) (Cp is cyclopentadienyl, C5H5), on the clean faces of conductors", "what_changes": "the face", "about": "These values are gathered from the members' own records, and the series may have further members that aren't given here. A pair of members is compared in the methods that have both. The methods disagree on it if two put it in opposite orders, each by more than any stated margin, and it's otherwise too close to tell if one is within that margin. Signs are counted likewise. A percentage is null where the mean size is within the margin. Agreement between methods doesn't show that they're right.", "quantities": [{"quantity": "the reaction's energy, in eV", "methods_and_checks": ["Plane-wave PAW DFT. rev-vdW-DF2 made the structures and vibrations, from starts that learned potentials proposed, and r²SCAN+rVV10, optB88-vdW and RPBE are single points on those structures. optB88-vdW is close kin to rev-vdW-DF2, so their agreement shows little, and RPBE has no dispersion, so it binds large fragments too weakly. A star marks what is adsorbed. Each fragment is alone in its cell on a clean face, where a film that grows is crowded and rough. Energies are electronic, with no zero-point energy unless they say so. Against 9 binding energies of H, O and small molecules on Ru, Rh and Ir, derived from measurements, the mean absolute error was 0.33 eV (29% of the mean size) in rev-vdW-DF2, 0.49 (43%) in r²SCAN+rVV10, 0.33 (29%) in optB88-vdW and 0.29 (25%) in RPBE. In rev-vdW-DF2, all of them were too strong. RPBE's error is mostly that of NH₃ and two alkanes, which it binds too weakly or not at all. In rev-vdW-DF2, 7 differences between them of over 0.2 eV (0.61 on average) were 25% off, and 100% had the right sign. So rev-vdW-DF2 missed our pass mark (0.2 eV and 25%, with differences under 50% off and 85% right in sign). Trends between faces are barely tested. No measured case had a halogen, a precursor or a large ligand, or was on Mo or a compound. In all 26 whole reactions that were checked against tabulated enthalpies (of metal halides, carbonyls and RuO₄), all four methods put the way from the gaseous precursor to the film too far uphill, by a mean 1.6 to 1.9 eV a molecule (47% to 57% of the mean size). Their spread doesn't show this error, and how it's shared among the steps is unknown."], "members": [{"member": "Al₃Sc(111)", "note": "Sc(Me-amd)Cp2* is taken as it lands from the gas, with no full bond from its Sc to the slab. A form with one may be much lower, and may be the one in which it lands on another face. Sc(cyclo[CCHCHCHCH])(Me-amd)(Cp)* has a ring that lies on the slab, and holds its Sc by only one carbon, so it's well on the way to splitting.", "rev-vdW-DF2": -1.11, "r²SCAN+rVV10": -1.16, "optB88-vdW": -1.11, "RPBE": -0.13}, {"member": "ScSi(010)", "note": "Sc(Me-amd)Cp2* has a ring that lies on the slab, and holds its Sc by only one carbon, so it's well on the way to splitting. Sc(cyclo[CCHCHCHCH])(Me-amd)(Cp)* has a ring that lies on the slab, and holds its Sc by only one carbon, so it's well on the way to splitting.", "rev-vdW-DF2": -0.24, "r²SCAN+rVV10": -0.31, "optB88-vdW": -0.29, "RPBE": -0.32}]}, {"quantity": "the barrier, as the rise from the reactants to the highest of them, the top and the products, in eV"}]}